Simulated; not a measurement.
{"formula": "K2CaPbF6", "space_group": "P2_1/c", "property": "electric field gradients and quadrupole couplings", "method": {"name": "r²SCAN", "program": "dft", "known_error": "In our tests on 74 crystals, 83 quadrupole couplings of various elements lay typically 10% from the measured ones, and within 25% four times in five, though small ones can be far off."}, "notes": ["The gradients are for atoms at rest. Vzz is the tensor's principal value of largest size. A coupling is the size of eQVzz/h, for the isotope's tabulated quadrupole moment Q (Stone, IAEA, INDC(NDS)-0833, 2021). A site's number counts its element's sites in the structure's order.", "Spin–orbit coupling is left out, which can move the gradients at and beside Pb. In our tests it moved some heavy elements' by next to nothing, and Bi's in Bi₂Se₃ by over half.", "We haven't compared a gradient at Pb with measurement, so the known error doesn't cover it.", "The remaining notes are on the crystal's structure and ground state.", "Without spin–orbit coupling, the gap in r²SCAN of a halide of Tl or Pb is typically about 10% too narrow.", "With spin–orbit coupling a gap in r²SCAN is usually too narrow, so it needn't be nearer the real one than the gap without."], "values": {"sites": {"K": {"Vzz_1e21_V_per_m2": -1.41, "asymmetry": 0.67, "Vzz_axis": "at 67° to its shortest bond (to F)", "isotope": "39K", "quadrupole_coupling_size_MHz": 2.05, "highest_NQR_line_MHz": 1.1}, "Ca": {"Vzz_1e21_V_per_m2": 0.67, "asymmetry": 0.44, "isotope": "43Ca", "quadrupole_coupling_size_MHz": 0.659, "highest_NQR_line_MHz": 0.138}, "Pb": {"Vzz_1e21_V_per_m2": 4.0, "asymmetry": 0.6}, "F1": {"Vzz_1e21_V_per_m2": 2.46, "asymmetry": 0.25}, "F2": {"Vzz_1e21_V_per_m2": 2.34, "asymmetry": 0.24}, "F3": {"Vzz_1e21_V_per_m2": 2.48, "asymmetry": 0.12}}}, "structure": {"cell": {"a": 6.252, "b": 6.467, "c": 10.866, "beta": 124.96}, "sites": [["K", "4e", 0.2327, 0.053, 0.7501], ["Ca", "2a", 0, 0, 0], ["Pb", "2d", 0.5, 0, 0.5], ["F", "4e", 0.1297, 0.2164, 0.4385], ["F", "4e", 0.2299, 0.6953, 0.4437], ["F", "4e", 0.3476, 0.0474, 0.2384]], "relaxed_in": "r²SCAN", "starting_structure": "a calculated one from the Alexandria database"}, "ground_state": {"method": "r²SCAN", "program": "dft", "energy_above_hull_meV_per_atom": 20, "magnetic_order": "none"}, "run_times": {"this_property": ["r²SCAN single point with electric field gradients (20 atoms, 120 k-points): 5 s on 16 vCPUs (AMD EPYC)."]}}